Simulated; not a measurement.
{"formula": "Na2Ni(C5O5)2·6H2O", "space_group": "P-1", "property": "band gap", "method": {"name": "HSE06, without phonons or spin–orbit coupling", "program": "dft", "known_error": "In our tests on 44 magnetic insulators of 3d metals, HSE06 missed the measured gap, mostly an edge of absorption, by 0.7 eV on average, and was usually too wide."}, "notes": ["The least direct gap is taken within one spin.", "HSE06's band edges were sought on its k-mesh, at points where the ground state's bands lie at or near their edges, and where its own levels pointed to a narrower gap. So a place that symmetry doesn't fix is usually taken from those bands, and is only rough.", "Excitations within a partly filled d shell can absorb light far below this gap.", "Coordinates of k are in the reciprocal axes of the conventional cell.", "The remaining notes are on the crystal's structure and ground state.", "r²SCAN+U+rVV10 can choose the wrong magnetic order, or give one to a crystal that really has none."], "caution": "The crystal's structure or ground state is in some doubt; see the notes after the results.", "structure": {"cell": {"a": 6.747, "b": 7.851, "c": 8.538, "alpha": 101.85, "beta": 111.25, "gamma": 97.2}, "sites": [["Na", "2i", 0.2436, 0.0065, 0.4953], ["Ni", "1a", 0, 0, 0], ["H", "2i", 0.1384, 0.3221, 0.595], ["H", "2i", 0.1321, 0.2496, 0.7509], ["H", "2i", 0.2822, 0.8739, 0.808], ["H", "2i", 0.3073, 0.8146, 0.0465], ["H", "2i", 0.3186, 0.7383, 0.6615], ["H", "2i", 0.4159, 0.0213, 0.1311], ["C", "2i", 0.1856, 0.318, 0.252], ["C", "2i", 0.1893, 0.3505, 0.093], ["C", "2i", 0.258, 0.4882, 0.385], ["C", "2i", 0.28, 0.5372, 0.1227], ["C", "2i", 0.3264, 0.6259, 0.3072], ["O", "2i", 0.0922, 0.215, 0.6251], ["O", "2i", 0.1217, 0.1636, 0.261], ["O", "2i", 0.118, 0.2289, 0.9518], ["O", "2i", 0.264, 0.5146, 0.5354], ["O", "2i", 0.2884, 0.9357, 0.034], ["O", "2i", 0.3065, 0.6074, 0.0125], ["O", "2i", 0.3464, 0.8651, 0.722], ["O", "2i", 0.4059, 0.7857, 0.3819]], "relaxed_in": "r²SCAN+U+rVV10 (U = 2.4 eV on Ni)", "starting_structure": "a measured one from the Crystallography Open Database"}, "values": {"band_gap_eV": 2.68, "gap_type": "between opposite spins", "valence_top_at": "zone-boundary point k = (0.5, 0, −0.5)", "conduction_bottom_at": "near k = (0.35, 0.13, −0.63)", "least_direct_gap_eV": 2.69, "least_direct_gap_at": "zone-boundary point k = (0.5, 0, −0.5)", "sizes_of_the_largest_moments_within_atomic_spheres_μB": {"Ni": 1.72}}, "ground_state": {"method": "r²SCAN+U+rVV10", "program": "dft", "energy_above_hull_meV_per_atom": 163, "band_gap_eV": 2.08, "magnetic_order": "ferromagnetic", "kind_of_order_is_decided_in_this_method": false}, "notes_on_the_results": {"notes": ["The valence top is in the minority spin, and the conduction bottom in the other.", "At their nearest, the two edges' k-points lie 0.22 Å⁻¹ apart.", "The remaining notes are on the crystal's structure and ground state.", "The magnetic order is undecided, since the lowest states are too close to rank with confidence."]}, "run_times": {"this_property": ["HSE06 single point with band energies (41 atoms, 18 k-points, bands at 7 k-points, spin-polarised): 46 s on 16 vCPUs (AMD EPYC)."]}}